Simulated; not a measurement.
{"formula": "Co2P", "space_group": "Pm", "property": "relaxed structure and formation energy", "method": {"name": "r²SCAN", "program": "dft", "known_error": "On magnetic metals in our tests, it missed measured formation enthalpies by 0.08 eV per atom and volumes by 2% on average. Its competing phases and elements may have used one too. Put on one zero, their energies agreed within 0.13 meV per atom in nine of ten, but about one magnetic run in fifty ended in another state."}, "notes": ["A learned potential took the relaxation's first steps, and DFT finished it. No distortion of lower symmetry was looked for, except any that an order of spins or orbitals brings, so the crystal may be unstable against one.", "The hull is built from a list of measured and predicted phases of these elements, in the same method. Most of those were relaxed by a learned potential and then loosely by DFT, which in a few left the potential's cell as it was.", "In our tests the cohesive energies of 22 transition metals missed by 0.4 eV per atom on average, and a compound carries its elements' errors in proportion.", "A label such as Co1 counts that element's sites, in the structure's order.", "The crystal's structure is within 0.1 Å of space group P-6.", "r²SCAN puts the magnetic metals Cr, Fe and Co too low in energy beside many of their compounds, so one that has been made can seem unstable, most of all where that element is among its competing phases. In our tests, the formation energies of CoSb, Co₂P, Zr₂Co, HfCo₂, FeGe, FeSi and Cr₃Si lay about 0.1 to 0.2 eV per atom above measured ones, but those of Pt's alloys with Cr or Fe (CrPt₃, FePt, FePt₃ and Fe₃Pt) lay about as far below.", "A non-collinear magnetic order, of which none was calculated, may be lower.", "r²SCAN can give a metal moments that are too large, or that the real one lacks, and can choose the wrong order."], "caution": "Some of these results are doubtful; see the notes after them.", "structure": {"cell": {"a": 5.678, "b": 3.4, "c": 5.69, "beta": 119.65}, "sites": [["Co", "1a", 0, 0, 0], ["Co", "1a", 0.252, 0, 0.5182], ["Co", "1a", 0.5178, 0, 0.273], ["Co", "1b", 0.2833, 0.5, 0.8777], ["Co", "1b", 0.6391, 0.5, 0.6684], ["Co", "1b", 0.846, 0.5, 0.2411], ["P", "1a", 0.5895, 0, 0.9301], ["P", "1a", 0.9233, 0, 0.597], ["P", "1b", 0.2536, 0.5, 0.2601]], "relaxed_in": "r²SCAN", "before_relaxation": {"source": "a calculated one from the Materials Project", "space_group": "P-62m", "cell": {"a": 5.705, "c": 3.363}, "sites": [["Co", "3f", 0.3959, 0, 0], ["Co", "3g", 0.7419, 0, 0.5], ["P", "1a", 0, 0, 0], ["P", "2d", "1/3", "2/3", 0.5]]}}, "values": {"formation_energy_eV_per_atom": -0.396, "energy_above_hull_meV_per_atom": 59, "cohesive_energy_eV_per_atom": 4.68, "band_gap_eV": 0.0, "states_at_fermi_level_per_eV_per_atom": 0.16, "unenhanced_sommerfeld_coefficient_mJ_per_K2_per_mol_of_atoms": 0.39, "density_g_per_cm3": 7.77, "volume_Å3_per_atom": 10.61, "magnetic_order": "antiferromagnetic", "kind_of_order_is_decided_in_this_method": true, "net_moment_μB_per_formula_unit": 0.0, "dimensions_of_bonding": 3, "is_polar": false, "nearest_neighbours_Å": {"Co–P": 2.11}, "neighbours": {"Co1, Co2 and Co3": "4 P at 2.11 to 2.25 Å and 8 Co at 2.51 to 2.66 Å [CoP₄ tetrahedron, angles 98 to 117°]", "Co4, Co5 and Co6": "5 P at 2.26 to 2.53 Å and 8 Co at 2.57 to 2.87 Å", "P1": "9 Co at 2.16 to 2.37 Å [PCo₉ tricapped trigonal prism]", "P2": "9 Co (3 at 2.11 to 2.12 and 6 at 2.51 to 2.53 Å)", "P3": "9 Co at 2.24 to 2.27 Å [PCo₉ tricapped trigonal prism]"}, "lowest_mixture_of_other_formulas": [{"formula": "Co12P7", "space_group": "P-6", "share_of_atoms": 0.528, "formation_energy_eV_per_atom": -0.394, "structure_is_from": "OQMD"}, {"formula": "Co12P5", "space_group": "I4/m", "share_of_atoms": 0.472, "formation_energy_eV_per_atom": -0.322, "structure_is_by_analogy": true}], "energy_above_that_mixture_meV_per_atom": -36}, "measured": ["Measured on Co2P (Pnma): density 7.546 g/cm³ (x-ray).", "Measured on Co2P (Pnma): density 7.55 g/cm³ (X-ray).", "Measured on Co2P (Pnma): density 7.4 g/cm³ (pycnometry).", "Measured on Co2P (Pnma): formation enthalpy -188 kJ/mol (298 K).", "Measured on Co2P (Pnma): formation enthalpy -45 kcal/mol (298 K).", "Measured on Co2P (Pnma): volume 10.92 Å³/atom (diffraction)."], "notes_on_the_results": {"notes": ["The states at the Fermi level are averaged over about 0.1 eV. Its bands overlap so little that this average may be what gives it most of them, so they and the Sommerfeld coefficient are only rough.", "The crystal's relaxation began in space group P-62m with 9 atoms in the primitive cell, and didn't keep that symmetry.", "The formation energy is relative to ferromagnetic fcc Co (lower in r²SCAN than its usual form) and black P (measured enthalpies start from red P or else from white P, which lies higher).", "The crystal lies 59 meV per atom above another structure of this formula, one built by analogy with a form of Rh₂P, in space group Fm-3m. That structure has a formation energy of −0.455 eV per atom and 11.1 Å³ per atom, and is listed with 3 atoms in its primitive cell. On its own mesh of k-points, that structure's gap is zero in r²SCAN.", "Another structure of this formula, a measured one (COD 9009202) in space group Pnma, lies 9 meV per atom below the crystal.", "It has no gap, as the valence and conduction bands overlap, by at least 0.08 eV.", "Its bands, in r²SCAN, touch or overlap only slightly, and that functional can close a real gap."]}, "run_times": {"relaxation_and_ground_state": ["r²SCAN single point, 7 runs (9 atoms): from 10 s (588 k-points, light settings) to 39 s (1,215 k-points, spin-polarised) on 4 vCPUs (AMD EPYC), summing to 2.8 min.", "r²SCAN single point, 6 runs (18 atoms, spin-polarised): from 18 s (288 k-points, light settings) to 1.7 min (750 k-points) on 16 vCPUs (AMD EPYC), summing to 3.8 min.", "r²SCAN relaxation, 6 runs (spin-polarised): from 8 s (9 atoms, 539 k-points, 2 steps) to 56 s (18 atoms, 294 k-points, 6 steps) on 16 vCPUs (AMD EPYC), summing to 2.9 min.", "r²SCAN single point, 3 runs (9 atoms, 588 k-points, spin-polarised, light settings): 47 s to 2.8 min each on 4 vCPUs (AMD EPYC), summing to 6.4 min.", "r²SCAN single point, 7 runs (spin-polarised, light settings): from 33 s (18 atoms, 294 k-points) to 3.4 min (9 atoms, 588 k-points) on 16 vCPUs (AMD EPYC), summing to 13 min.", "r²SCAN single point, with its SCF unconverged, 2 runs (9 atoms, 588 k-points, spin-polarised, light settings): 5.6 to 6.0 min each on 4 vCPUs (AMD EPYC).", "r²SCAN single point with band energies, 3 runs (18 atoms, 750 k-points, spin-polarised): from 69 s (bands at 35 k-points) to 2.2 min (bands at 329 k-points) on 16 vCPUs (AMD EPYC), summing to 4.6 min.", "Together these used 7.9 vCPU-hours."]}}